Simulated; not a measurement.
{"formula": "Ba3ScTe2O9", "space_group": "P-3m1", "property": "optical response and colour of a metal", "method": {"name": "r²SCAN", "program": "dft", "known_error": "In our tests on 21 metals, its reflectance near 633 nm missed the measured one by 4 percentage points in the median, but by 19 to 28 in copper, TiN and AuAl₂, and in an earlier test by 38 in VN."}, "notes": ["The spectrum is that of independent particles, without local fields or spin–orbit coupling. The free electrons' damping isn't calculated, but taken as 0.1 eV. The transitions between bands are smeared by 0.1 eV, and their lifetimes, which would smooth peaks and dips, are left out.", "A reflectance is a flat surface's at normal incidence, and the colour is that of its mirror reflection in daylight. They and ε are means over polarisations. The film is free-standing and has that mean ε, and the sunlight is AM1.5G. The sphere is far smaller than the wavelength, and a value for a range is a mean over photon energy.", "The lowest plasmon is taken as the first energy at which ε₁ rises through zero with an ε₂ under 2, or under 5 if that zero is sharp. The strongest peak of energy loss can lie far higher."], "caution": "The crystal's structure or ground state is in some doubt; see the notes after the results.", "structure": {"cell": {"a": 5.949, "c": 7.311}, "sites": [["Ba", "1a", 0, 0, 0], ["Ba", "2d", "1/3", "2/3", 0.3289], ["Sc", "1b", 0, 0, 0.5], ["Te", "2d", "1/3", "2/3", 0.8217], ["O", "3e", 0.5, 0, 0], ["O", "6i", 0.1696, 0.8304, 0.6631]], "relaxed_in": "r²SCAN", "starting_structure": "a calculated one from the Alexandria database"}, "values": {"unscreened_plasma_energy_of_free_electrons_eV": 2.02, "least_unscreened_plasma_energy_over_polarisations_eV": 1.24, "polarisation_of_plasmon_and_onset": "across c", "lowest_plasmon_eV": 0.96, "interband_onset_eV": 1.59, "width_of_clear_window_above_plasmon_eV": 0.63, "reflectance_percent": {"450 nm": 21, "550 nm": 16, "633 nm": 15, "650 nm": 15}, "permittivity_at_633_nm": {"ε1": 4.8, "ε2": 1.3}, "interband_ε2": {"0.5 eV": 0.0, "0.75 eV": 0.0, "1 eV": 0.0, "1.25 eV": 0.0, "1.5 eV": 0.31, "2 eV": 1.2, "3 eV": 2.9, "5 eV": 2.4}, "colour_CIELAB": {"L*": 47, "a*": 0, "b*": -9, "C*": 9}, "sunlight_absorbed_by_an_opaque_piece_percent": 80, "daylight_through_a_10_nm_film_percent": 85, "width_of_hyperbolic_range_eV": 0.36, "absorption_of_a_small_sphere_in_water_um2_per_um3": {"400 to 700 nm": 5.1, "700 to 1350 nm": 1.8}, "mean_interband_ε2_from_800_to_2500_nm": 0.04}, "ground_state": {"method": "r²SCAN", "program": "dft", "energy_above_hull_meV_per_atom": 116, "magnetic_order": "none"}, "notes_on_the_results": {"notes": ["The free electrons' plasma energy is 2.02 eV (2.3 across c and 1.2 along c). The plasmon is given for light polarised across c, where the crystal conducts best. With the transitions between bands, the lowest plasmon lies at 0.96 eV, where that polarisation's ε₁ rises through zero and ε₂, with the free electrons' part, is 0.60. By axis, the lowest plasmons are: 0.96 eV across c and 0.49 eV along c.", "Up to 8 eV, the mean ε₂ of the transitions between bands has local peaks of 1.6 at 1.8 eV, 3.8 at 3.7 eV and 5.5 at 7.0 eV. For light polarised across c, the ε₂ of the transitions between bands first reaches 1 at 1.59 eV. It stays under 1 from the plasmon up to 1.59 eV, which is a clear window of 0.63 eV.", "At 633 nm, depending on the polarisation, it reflects 12% across c and 21% along c, a contrast of 9 points.", "Between 0.5 and 5 eV, a small sphere of it in water absorbs with its most prominent peak at 0.76 eV, where its cross-section for each volume is 45 μm² per μm³ and ε is −3.5 + 1.2i for the polarisation that absorbs most. The sphere's plasmon needs ε₁ near −3.5 and a small ε₂.", "From 0.54 eV to 0.90 eV the crystal is hyperbolic: ε₁ is negative for one polarisation and positive for another, and in both larger in size than ε₂. The loss matters least at 0.63 eV, where ε is −7.6 + 2.1i across c and 2.3 + 0.60i along c. Its lower end is set by the positive ε₁, and just beyond it ε is 0.81 + 0.99i along c. Its upper end is set by the negative ε₁, and just beyond it ε is −0.66 + 0.70i across c.", "The remaining notes are on the crystal's structure and ground state.", "The ground state's Fermi level lies about 1.2 eV below a gap of about 0.8 eV, with 1 hole between them for every 15 atoms.", "By the formula's charges, its Te has a partly filled s shell, so in the real crystal those ions may split into two valences and open a gap. In our tests BaBiO₃, SrBiO₃ and BiO₂ were metals with one Bi site, but had gaps in lower forms with two."]}, "run_times": {"this_property": ["r²SCAN single point with independent-particle optics (15 atoms, 288 k-points, 153 bands, k·p interpolation between the k-points): 2.4 min on 4 vCPUs (Intel Xeon)."]}}